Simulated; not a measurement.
{"formula": "Au2PdSn", "space_group": "P4/mmm", "property": "plasma frequency and Fermi velocity", "method": {"name": "r²SCAN", "program": "The DFT code and BoltzTraP2 26.3.1", "known_error": "In our tests on 28 metals, its plasma frequencies missed the measured ones by 13% in the median and were mostly too high, most of all in the magnets Fe and FeSn, at 1.7 and 2.6 times the measured."}, "notes": ["BoltzTraP2 interpolated the bands from 270 irreducible k-points. The sums over the Fermi surface are at 300 K, without spin–orbit coupling. The plasma frequency is Drude's, unscreened. All electrons are taken to have one mean free path λ, which isn't calculated. Correlations that make electrons heavier are left out."], "structure": {"cell": {"a": 4.078, "c": 4.289}, "sites": [["Au", "2e", 0, 0.5, 0.5], ["Pd", "1a", 0, 0, 0], ["Sn", "1c", 0.5, 0.5, 0]], "relaxed_in": "r²SCAN", "starting_structure": "a calculated one from the Alexandria database"}, "values": {"plasma_frequency_eV": 6.62, "rms_fermi_velocity_1e5_m_per_s": 8.41, "resistivity_times_mean_free_path_1e-16_ohm_m2": 9.67, "lowest_plasma_frequency_eV": 6.61, "highest_plasma_frequency_eV": 6.63, "resistivity_times_mean_free_path_along_best_axis_1e-16_ohm_m2": 9.02, "resistivity_times_mean_free_path_along_worst_axis_1e-16_ohm_m2": 10.0}, "ground_state": {"method": "r²SCAN", "program": "dft", "energy_above_hull_meV_per_atom": 101, "magnetic_order": "none"}, "notes_on_the_results": {"notes": ["The plasma frequency is 6.61 eV in the ab plane and 6.63 along c, with a root mean square of 6.62. On their own k-mesh, these sums have 0.42 states per eV and atom at the Fermi level.", "The resistivity times λ is 10.0 × 10⁻¹⁶ Ω m² in the ab plane and 9.02 along c, with a harmonic mean of 9.67."]}, "run_times": {"this_property": ["r²SCAN single point with band energies, 3 runs (4 atoms, 588 k-points): from 9 s (bands at 112 k-points) to 20 s (bands at 320 k-points) on 4 vCPUs (Intel Xeon), summing to 39 s.", "BoltzTraP2, band interpolation and Boltzmann transport, 2 runs (4 atoms, 3 bands): 8 s (270 irreducible k-points) and 9 s (112 irreducible k-points) on 4 vCPUs (AMD EPYC).", "Together these used 3.7 vCPU-minutes."]}}